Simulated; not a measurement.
{"formula": "Ba2SrSnO", "space_group": "Imma", "property": "lattice thermal conductivity", "of": {"temperature_K": 600}, "method": {"name": "the phonons' Boltzmann equation by relaxation times, with three-phonon and isotope scattering but none by electrons, and wave-like tunnelling between branches, on forces from r²SCAN+rVV10", "program": "The DFT code and phono3py 4.13, with our own scripts for the force constants", "known_error": "In our tests near 300 K, some in PBEsol, crystals that were too anharmonic for this method or had imaginary modes came out at 0.3 to 4 times the measured value."}, "notes": ["Ba and Sr are ordered here on sites with like surroundings, over which a real sample may mix them at random. The conductivity is the ordered model's. Scattering by disorder is left out, so the disordered alloy's may be several times lower, above all where it mixes unlike masses.", "The supercells' electrons are smeared by 0.2 eV, which weakens any anomaly that comes from the Fermi surface.", "The values leave out spin–orbit coupling."], "caution": "Some of these results are doubtful; see the notes after them.", "values": {"conductivity_W_per_m_K": null}, "structure": {"cell": {"a": 7.627, "b": 10.451, "c": 7.654}, "sites": [["Ba", "8g", 0.25, 0.0105, 0.25], ["Sr", "4e", 0, 0.25, 0.9766], ["Sn", "4e", 0, 0.25, 0.5057], ["O", "4a", 0, 0, 0]], "relaxed_in": "r²SCAN+rVV10", "starting_structure": "a calculated one, made by putting other elements into a structure from the Materials Project or the Crystallography Open Database and relaxing it with the learned potential PET-OMat"}, "ground_state": {"method": "r²SCAN+rVV10", "program": "dft", "energy_above_hull_meV_per_atom": 24, "magnetic_order": "none"}, "notes_on_the_results": {"notes": ["The conductivity isn't settled, since the fitted force constants give imaginary phonons, among them one of 7i cm⁻¹ at Γ, with 51% of its kinetic energy on Ba and 45% on Sr, which may be the fit's error or a real instability.", "With the imaginary modes simply left out, phono3py gives 0.82 W/(m K) at 600 K, as a mean over directions, with principal values from 0.76 to 0.91. That is by relaxation times and tunnelling, and without four-phonon scattering. It may be far off, and counts as no value. In our test in DFT, five real crystals with modes of up to 110i cm⁻¹ came out at 0.3 to 1.9 times their measured conductivities.", "In r²SCAN+rVV10 the crystal has no gap, or one of under 0.1 eV. Heat that electrons carry, which is most of a good metal's, is left out, and so is their scattering of phonons. In our test, InAs, InSb and black phosphorus, whose calculated gaps are under 0.1 eV, came within 13% of their measured conductivities. Cu, TiC and θ-TaN came within 15% of the lattice's part in published calculations that have that scattering, but W was 4 times as high. Al was about 2 to 3.5 times as high as published even without it. TiN, HfN, TaC and NbC, which were checked for their high values, were 4 to 9 times as high as published lattice parts.", "Its harmonic spectrum, by frozen waves, leaves it unsettled whether any mode is imaginary. The lowest came out at 6i cm⁻¹ at Γ.", "The remaining notes are on the crystal's structure and ground state.", "The ground state's bands, in r²SCAN+rVV10, touch or overlap only slightly, and that functional can close a real gap."]}, "run_times": {"this_property": ["Drawing of randomly displaced supercells: 1 s on 4 vCPUs (AMD EPYC).", "r²SCAN+rVV10 single point, 132 runs: from 11 s (40 atoms, 16 k-points) to 60 s (50 atoms, 24 k-points) on 16 vCPUs, summing to 66 min.", "phono3py, harmonic phonons, after a fit of force constants to given forces (10 atoms, 810 q-points): 29 s on 16 vCPUs (AMD EPYC).", "phono3py, phonon Boltzmann transport by relaxation times with three-phonon scattering, after a fit of force constants to given forces (10 atoms, 810 q-points): 2.3 min on 16 vCPUs (AMD EPYC).", "Together these used 18 vCPU-hours."]}}